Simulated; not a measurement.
{"material": "amorphous SiO₂/largely crystalline HfO₂ with an oxide layer of 75% Y and 25% Sc", "family": "dipole layers between amorphous silica and largely crystalline hafnia", "design": {"dopant": "Y", "codopant": "Sc", "share": 25}, "added_cations_1e14_per_cm2": {"Sc": 1.81, "Y": 5.44}, "method": "Learned potentials made this structure. NEP89 quenched the two films, and PET-MAD relaxed them, and then, with every mass set to 25 u, melted the middle of the stack at 5000 K, held it at 3200 K for 4.5 ps, cooled it to 1400 K in 9 ps and then to 100 K, and relaxed it. r²SCAN at 500 eV (PAW, Γ point, dipole correction) then relaxed it for up to 12 steps, towards 0.12 eV/Å. Atoms tagged 0 stayed where the potentials put them, and those tagged 2 moved as one body. The undoped stacks' and crystalline oxides' values were calculated beforehand in the DFT code, with the same PAW files. A threshold shift is the vacuum step of a blank, which is the same stack with a layer of HfO₂, less this stack's.", "check_against_measurements": "This method missed its check: for six elements, differences between mean shifts were 0.32 V off, where 0.25 was allowed and predicting no change gives 0.44. That supports a large change's direction, and not its size. The other quantities are unchecked. Measured with Sc alone, in other stacks: −0.05 V for a whole film of its oxide, with fixed charge taken out (Adachi et al., ECS Transactions 11(4), 157, 2007). Measured with Y alone, in other stacks: −0.14 V for 0.1 nm of its oxide, and −0.22 V for 0.7 nm (Zheng et al., IEEE Transactions on Electron Devices, 2022).", "limits": "There is no silicon channel, gate metal or fixed charge, and the layer was put at the interface by hand. The potentials have no explicit long-range electrostatics. PET-MAD's energies favour large dipoles more than r²SCAN's do, so it probably exaggerates differences between layers. The slab's free faces can set its gap. The melt's height is fixed by an assumed volume for each oxide, which the added thickness mostly repeats.", "note": "This is one small glass. Its step scatters from glass to glass by 0.6 to 1.2 V, depending on the layer, so only the mean of many is a prediction. A state's shares are as the DFT code divides it among the atoms, and another division would give other shares.", "zero_of_the_shifts": "The blank only adds HfO₂ to HfO₂, which should shift nothing, yet its vacuum step lies 0.26 ± 0.05 V from that of the stack with no layer, for an unknown cause. So the zero of these shifts is unsure by about that much, and those from the blank were mostly more negative than the measured ones.", "threshold_shift_of_all_cells_V": {"mean": -0.371, "standard_error": 0.071, "cells": 128, "mean_from_the_stack_with_no_layer": -0.106}, "r2SCAN": {"vacuum_step_hafnia_less_silica_eV": -1.182, "slab_gap_eV": 3.737, "highest_filled_state_shares": {"O": 0.95, "Si": 0.0, "Hf": 0.03, "Sc": 0.02, "Y": 0.01}, "lowest_empty_state_shares": {"O": 0.41, "Si": 0.0, "Hf": 0.58, "Sc": 0.0, "Y": 0.0}, "threshold_shift_V": -0.742, "largest_force_left_eV_per_angstrom": 0.095, "dopants": {"Sc": {"effective_coordination_number": 4.69, "oxygen_bond_angstrom": 2.109, "share_of_its_oxygens_on_Si": 0.1, "share_of_its_oxygens_on_Hf": 0.9}, "Y": {"effective_coordination_number": 5.16, "oxygen_bond_angstrom": 2.269, "share_of_its_oxygens_on_Si": 0.52, "share_of_its_oxygens_on_Hf": 0.6}}, "Si_O_Si_bridges": 42, "oxygens_on_one_Si": 12, "O_O_bonds": 0}, "structure_from_the_learned_potentials": {"cell_angstrom": [10.5, 10.5, 29.0], "elements": "O O O O O Si O Si O O O O Si O Si O Si O Si O O O O Si O Si Si Si O Si O O O Si O Si Si O Si Si O O Si O O Si O Si O O O O O O O Si Si O O O O Si O O O O O O Si O O Si O O O O Hf O Hf Hf Hf Hf O O O O O O O Hf O O O O O O Hf O Hf Hf O O O O O O Hf O O O O Hf O Hf O O O Hf O Hf O O O O Hf O O O O O Hf Hf Hf O O Hf Hf O O Hf O Hf Hf Hf O O Sc O Y O O O Y O Y Y Y O Y O O O Sc O", "tags": "11101000101010011001111111101001000111111101001000110011101000000100001011211122222121222121112122121111212211212121222222112212221211111211211211111111111111111111", "positions_angstrom": [[4.256, 1.964, 10.109], [2.25, 7.75, 9.883], [6.469, 4.748, 11.137], [7.817, 4.798, 8.022], [0.336, 3.136, 12.919], [1.522, 1.25, 6.271], [5.402, 3.393, 7.765], [4.64, 0.647, 6.402], [6.039, 8.96, 12.551], [2.52, 8.545, 5.451], [4.207, 4.84, 9.807], [1.077, 5.396, 6.752], [4.557, 0.488, 9.489], [9.558, 6.74, 7.983], [8.636, 4.002, 6.866], [9.622, 0.709, 9.247], [1.597, 8.336, 11.249], [3.071, 0.876, 6.157], [10.462, 2.067, 8.624], [2.588, 9.35, 11.93], [1.251, 7.048, 12.197], [7.49, 6.787, 9.706], [2.098, 1.961, 11.513], [1.154, 2.801, 14.313], [1.984, 1.405, 14.381], [1.364, 7.176, 13.875], [5.516, 1.495, 13.712], [1.106, 8.886, 6.168], [4.218, 1.224, 12.675], [4.436, 5.568, 5.77], [0.708, 10.421, 5.708], [0.281, 2.873, 10.015], [4.964, 9.688, 5.768], [10.241, 6.297, 6.564], [1.336, 2.779, 5.665], [6.645, 10.178, 11.715], [4.868, 4.987, 11.318], [6.729, 0.982, 12.719], [3.65, 2.253, 11.565], [9.646, 10.392, 10.669], [4.752, 6.116, 12.488], [9.051, 5.185, 10.42], [2.011, 4.146, 6.298], [0.078, 9.036, 10.895], [1.316, 8.785, 7.795], [4.153, 4.334, 8.25], [10.171, 0.968, 11.761], [5.995, 3.208, 6.24], [0.04, 7.7, 5.786], [4.352, 5.691, 7.39], [5.527, 2.973, 14.248], [8.212, 9.842, 11.26], [7.597, 3.036, 6.135], [9.241, 5.176, 5.896], [3.167, 10.152, 9.398], [0.54, 2.309, 11.533], [7.652, 5.87, 11.08], [9.753, 3.099, 7.606], [7.783, 6.699, 12.447], [5.626, 4.54, 5.376], [3.855, 8.33, 7.69], [4.02, 8.399, 6.06], [4.667, 7.1, 5.324], [5.421, 1.825, 5.636], [1.115, 1.322, 7.816], [5.763, 10.38, 10.37], [2.792, 3.655, 7.651], [5.012, 0.698, 7.986], [2.661, 8.774, 8.712], [3.067, 4.83, 5.256], [4.034, 3.752, 12.076], [8.626, 5.834, 8.951], [5.078, 0.435, 14.852], [8.557, 8.524, 18.874], [2.166, 2.028, 23.743], [0.463, 1.132, 18.114], [0.798, 3.765, 19.753], [4.08, 1.208, 17.56], [7.416, 8.425, 23.316], [2.165, 5.839, 22.221], [0.416, 8.426, 23.319], [0.416, 3.175, 23.318], [7.416, 6.952, 21.928], [7.525, 1.592, 18.559], [0.415, 9.677, 21.734], [9.154, 0.272, 20.164], [0.417, 1.704, 21.928], [5.667, 7.28, 23.742], [0.416, 4.427, 21.736], [4.895, 9.978, 16.657], [9.164, 9.719, 23.689], [6.875, 6.906, 17.391], [9.418, 3.053, 19.982], [10.469, 6.396, 14.246], [9.165, 2.028, 23.742], [7.321, 4.73, 18.692], [3.917, 8.425, 23.319], [7.415, 1.703, 21.928], [4.312, 7.859, 19.756], [5.665, 5.839, 22.22], [8.359, 3.911, 16.229], [2.662, 3.138, 19.097], [9.48, 6.85, 17.115], [4.856, 4.414, 16.962], [2.166, 7.279, 23.744], [0.196, 4.565, 18.127], [5.665, 0.59, 22.218], [9.166, 7.278, 23.744], [5.511, 6.038, 20.121], [1.477, 6.506, 16.989], [3.914, 4.425, 21.737], [0.342, 6.675, 18.691], [7.415, 9.676, 21.732], [6.746, 5.006, 16.664], [3.914, 9.675, 21.735], [1.126, 8.485, 18.997], [2.163, 9.72, 23.692], [2.165, 0.59, 22.219], [0.416, 6.953, 21.929], [9.166, 0.59, 22.217], [5.666, 2.029, 23.743], [5.665, 4.471, 23.694], [6.179, 8.396, 19.797], [5.315, 3.135, 19.695], [7.416, 3.175, 23.319], [3.916, 1.703, 21.929], [3.794, 6.602, 18.325], [3.915, 6.952, 21.932], [7.414, 4.426, 21.735], [2.163, 4.47, 23.695], [7.34, 10.124, 19.417], [9.166, 5.839, 22.219], [7.421, 6.748, 19.345], [2.744, 9.766, 16.111], [2.244, 0.587, 20.128], [0.501, 10.225, 19.565], [4.026, 1.62, 19.506], [9.165, 4.468, 23.692], [1.773, 5.638, 20.025], [8.31, 8.503, 16.746], [5.666, 9.721, 23.691], [7.465, 3.142, 19.831], [6.041, 7.456, 13.889], [3.916, 3.174, 23.32], [2.076, 4.06, 14.71], [2.762, 6.839, 14.589], [4.172, 4.688, 18.883], [4.892, 8.308, 15.357], [2.957, 9.996, 13.884], [5.608, 0.498, 20.153], [7.802, 8.134, 14.742], [9.229, 10.197, 16.409], [9.338, 8.081, 13.22], [0.222, 2.655, 15.653], [10.392, 5.055, 16.011], [2.052, 1.258, 16.667], [4.186, 4.671, 14.455], [6.718, 9.771, 17.42], [9.096, 1.78, 16.988], [9.247, 6.15, 20.08], [0.911, 8.746, 14.052], [6.107, 5.721, 14.875], [3.001, 7.632, 16.694], [4.001, 9.062, 18.234]]}, "structure_after_r2SCAN": {"cell_angstrom": [10.5, 10.5, 29.0], "elements": "O O O O O Si O Si O O O O Si O Si O Si O Si O O O O Si O Si Si Si O Si O O O Si O Si Si O Si Si O O Si O O Si O Si O O O O O O O Si Si O O O O Si O O O O O O Si O O Si O O O O Hf O Hf Hf Hf Hf O O O O O O O Hf O O O O O O Hf O Hf Hf O O O O O O Hf O O O O Hf O Hf O O O Hf O Hf O O O O Hf O O O O O Hf Hf Hf O O Hf Hf O O Hf O Hf Hf Hf O O Sc O Y O O O Y O Y Y Y O Y O O O Sc O", "tags": "11101000101010011001111111101001000111111101001000110011101000000100001011211122222121222121112122121111212211212121222222112212221211111211211211111111111111111111", "positions_angstrom": [[4.217, 1.995, 10.079], [2.25, 7.715, 9.844], [6.412, 4.731, 11.111], [7.817, 4.798, 8.022], [0.216, 3.103, 12.87], [1.522, 1.25, 6.271], [5.402, 3.393, 7.765], [4.64, 0.647, 6.402], [6.005, 8.97, 12.477], [2.52, 8.545, 5.451], [4.152, 4.842, 9.791], [1.077, 5.396, 6.752], [4.543, 0.514, 9.484], [9.558, 6.74, 7.983], [8.636, 4.002, 6.866], [9.606, 0.709, 9.219], [1.534, 8.268, 11.192], [3.071, 0.876, 6.157], [10.462, 2.067, 8.624], [2.496, 9.315, 11.872], [1.229, 6.952, 12.096], [7.462, 6.775, 9.678], [2.067, 2.013, 11.494], [1.022, 2.713, 14.252], [1.911, 1.36, 14.302], [1.216, 7.083, 13.76], [5.444, 1.478, 13.692], [1.106, 8.886, 6.168], [4.181, 1.214, 12.618], [4.436, 5.568, 5.77], [0.708, 10.421, 5.708], [0.242, 2.886, 10.001], [4.964, 9.688, 5.768], [10.241, 6.297, 6.564], [1.336, 2.779, 5.665], [6.628, 10.206, 11.701], [4.816, 5.002, 11.286], [6.703, 0.983, 12.738], [3.617, 2.274, 11.542], [9.639, 10.355, 10.619], [4.664, 6.194, 12.366], [9.015, 5.172, 10.418], [2.011, 4.146, 6.298], [0.027, 8.972, 10.809], [1.316, 8.785, 7.795], [4.153, 4.334, 8.25], [10.212, 0.902, 11.71], [5.995, 3.208, 6.24], [0.04, 7.7, 5.786], [4.352, 5.691, 7.39], [5.454, 2.952, 14.244], [8.2, 9.857, 11.261], [7.597, 3.036, 6.135], [9.241, 5.176, 5.896], [3.169, 10.15, 9.404], [0.5, 2.294, 11.499], [7.599, 5.848, 11.046], [9.753, 3.099, 7.606], [7.696, 6.682, 12.401], [5.626, 4.54, 5.376], [3.855, 8.33, 7.69], [4.02, 8.399, 6.06], [4.667, 7.1, 5.324], [5.421, 1.825, 5.636], [1.115, 1.322, 7.816], [5.777, 10.453, 10.35], [2.792, 3.655, 7.651], [5.012, 0.698, 7.986], [2.661, 8.774, 8.712], [3.067, 4.83, 5.256], [4.002, 3.77, 12.064], [8.626, 5.834, 8.951], [4.998, 0.398, 14.799], [8.341, 8.328, 18.761], [1.923, 1.82, 23.541], [0.255, 1.076, 18.024], [0.545, 3.541, 19.531], [3.92, 1.079, 17.422], [7.172, 8.218, 23.114], [1.921, 5.631, 22.019], [0.172, 8.219, 23.117], [0.172, 2.967, 23.116], [7.173, 6.744, 21.726], [7.259, 1.417, 18.37], [0.172, 9.469, 21.532], [8.919, 0.104, 19.967], [0.173, 1.496, 21.727], [5.423, 7.073, 23.54], [0.173, 4.219, 21.534], [4.701, 9.864, 16.545], [8.92, 9.512, 23.488], [6.661, 6.742, 17.236], [9.156, 2.874, 19.734], [10.292, 6.345, 14.096], [8.921, 1.82, 23.54], [7.064, 4.54, 18.507], [3.673, 8.217, 23.118], [7.171, 1.495, 21.726], [4.085, 7.693, 19.6], [5.421, 5.631, 22.018], [8.182, 3.786, 16.051], [2.416, 2.94, 18.819], [9.247, 6.666, 16.968], [4.623, 4.305, 16.752], [1.922, 7.071, 23.543], [-0.023, 4.392, 17.934], [5.421, 0.382, 22.016], [8.922, 7.071, 23.542], [5.255, 5.85, 19.924], [1.228, 6.374, 16.831], [3.67, 4.217, 21.535], [0.113, 6.492, 18.538], [7.172, 9.468, 21.53], [6.56, 4.849, 16.485], [3.67, 9.467, 21.533], [0.9, 8.323, 18.785], [1.92, 9.512, 23.491], [1.921, 0.382, 22.017], [0.172, 6.746, 21.727], [8.922, 0.383, 22.015], [5.422, 1.822, 23.541], [5.421, 4.263, 23.493], [5.949, 8.21, 19.634], [5.051, 2.994, 19.513], [7.172, 2.967, 23.117], [3.672, 1.495, 21.728], [3.532, 6.467, 18.159], [3.672, 6.744, 21.73], [7.17, 4.218, 21.533], [1.919, 4.262, 23.493], [7.106, 9.942, 19.248], [8.922, 5.632, 22.018], [7.182, 6.559, 19.18], [2.533, 9.702, 16.014], [2.006, 0.404, 19.936], [0.258, 10.057, 19.369], [3.796, 1.467, 19.356], [8.921, 4.261, 23.49], [1.545, 5.425, 19.829], [8.127, 8.348, 16.639], [5.422, 9.513, 23.49], [7.196, 2.957, 19.652], [5.866, 7.416, 13.765], [3.672, 2.967, 23.118], [1.886, 3.991, 14.704], [2.581, 6.706, 14.52], [3.906, 4.542, 18.672], [4.636, 8.295, 15.133], [2.879, 9.928, 13.821], [5.374, 0.328, 19.964], [7.628, 8.078, 14.656], [9.055, 10.057, 16.378], [9.186, 8.108, 13.182], [0.043, 2.504, 15.54], [10.194, 4.931, 15.821], [1.87, 1.209, 16.598], [3.997, 4.612, 14.46], [6.512, 9.557, 17.282], [8.894, 1.674, 16.877], [9.005, 5.935, 19.896], [0.788, 8.661, 13.938], [5.92, 5.684, 14.757], [2.71, 7.564, 16.594], [3.79, 8.918, 18.096]]}, "run_times": ["melt and quench of 2 cells with the learned potential PET-MAD, 64 runs (164 atoms): 2,374 to 6,176 s each on 4 vCPUs (AMD EPYC, Intel Xeon).", "r²SCAN relaxation, 128 runs (164 atoms): 116 to 1,543 s each on 16 vCPUs (AMD EPYC, Intel Xeon).", "HSE06 single point, 4 runs (164 atoms): 417 to 856 s each on 16 vCPUs (AMD EPYC, Intel Xeon)."]}